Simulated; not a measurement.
{"formula": "Sc4CS3", "space_group": "I4/mmm", "property": "band gap", "method": {"name": "HSE06, without phonons or spin–orbit coupling", "program": "dft", "known_error": "In our tests HSE06 closed several narrow gaps, of up to 0.3 eV, and an optical one of 0.75 eV. A zero can also be false where the real crystal has a lower symmetry."}, "notes": ["The calculation keeps the crystal's symmetry, so it could miss a gap that needs orbitals or charges to order, or atoms to pair."], "caution": "The crystal's structure or ground state is in some doubt; see the notes after the results.", "values": {"band_gap_eV": 0.0}, "structure": {"cell": {"a": 5.092, "c": 10.253}, "sites": [["Sc", "4c", 0, 0.5, 0], ["Sc", "4e", 0, 0, 0.2169], ["C", "2a", 0, 0, 0], ["S", "2b", 0, 0, 0.5], ["S", "4d", 0, 0.5, 0.25]], "relaxed_in": "r²SCAN", "starting_structure": "a calculated one, made by putting other elements into a structure from the Materials Project or the Crystallography Open Database and relaxing it with the learned potential PET-OMat"}, "ground_state": {"method": "r²SCAN", "program": "dft", "energy_above_hull_meV_per_atom": 75, "band_gap_eV": 0.0, "magnetic_order": "none"}, "notes_on_the_results": {"notes": ["The remaining notes are on the crystal's structure and ground state.", "Another structure of this formula, one from Alexandria in space group Cmmm, lies 65 meV per atom below the crystal."]}, "run_times": {"this_property": ["HSE06 single point with band energies (8 atoms, 147 k-points, bands at 4 k-points): 15 s on 16 vCPUs (AMD EPYC)."]}}